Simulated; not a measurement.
{"series": "Knocking Al, kicked with any ligands of its own, off a rearranged form of amorphous Al₂O₃ with OH, along the normal, after a modification (added HF)", "what_changes": "the coverage, and with it the site", "about": "These values are gathered from the members' own records, and the series may have further members that aren't given here. A pair of members is compared in the methods that have both. The methods disagree on it if two put it in opposite orders, each by more than any stated margin, and it's otherwise too close to tell if one is within that margin. Signs are counted likewise. A percentage is null where the mean size is within the margin. Agreement between methods doesn't show that they're right.", "quantities": [{"quantity": "the least kick that takes it off, in eV", "methods_and_checks": ["Molecular dynamics in r²SCAN in VASP, on few k-points, with each threshold found to within 3%. Where surfaces are compared, each has one site, chosen for its few bonds to the host, and beside a foreign atom if any is. It needn't be the easiest site. A group's atoms all get the same velocity, and the threshold for a recoil of just one of them could be quite different. A sample was searched again in other functionals. Three thresholds in r²SCAN were checked against electron-beam damage. A threshold's largest part is the energy to free an atom, which was checked by 24 elements' cohesive energies, without zero-point or spin–orbit terms. In r²SCAN those are a mean of 0.36 eV (6%) off, and the differences between elements 0.51 eV (25%), of which 94% have the right sign. The three thresholds meet the marks that were set beforehand, and those differences miss theirs, of 20%. Neither check has a surface of this sort, so it's unchecked."], "members": [{"member": "none: Al(OH) from atom 80, with 3 bonds to O", "note": "Al(OH)₂ leaves. Its own record lists doubts.", "r²SCAN": 16.7}, {"member": "1 in the cell, or 0.9 per nm²: AlF(OH) from atom 84, with 2 bonds to O", "note": "Its own record lists doubts.", "r²SCAN": 15.8}, {"member": "2 in the cell, or 1.8 per nm²: AlF₂ from atom 84, with 2 bonds to O", "note": "Al₂F₂O(OH)₂ leaves. Its own record lists doubts.", "r²SCAN": 18.3}, {"member": "6 in the cell, or 5.4 per nm²: AlF₂ from atom 85, with 3 bonds to F and O", "note": "AlF₃(OH₂) leaves. After a weaker kick it comes back while moving fast sideways, and might then bounce off. Its own record lists doubts.", "r²SCAN": 9.85}, {"member": "8 in the cell, or 7.2 per nm²: AlF₂ from atom 84, with 3 bonds to F and O", "note": "AlF₃ leaves. Its own record lists doubts.", "r²SCAN": 11.0}]}, {"quantity": "the frozen removal energy, in eV", "methods_and_checks": ["In VASP, on few k-points. The energy to take the kicked atoms far away with every atom frozen, theirs and the slab's, as single points on the r²SCAN structure. The slab and the free atoms are each neutral, and each the lowest that a few starting spins led to. The other methods start from r²SCAN's electronic states, and only rVV10 has long-range dispersion. Nothing relaxes, so it's more than a desorption energy. It can't be measured."], "members": [{"member": "none: Al(OH) from atom 80, with 3 bonds to O", "note": "Its own record lists doubts.", "r²SCAN": 12.03, "r²SCAN+rVV10": 12.23, "PBEsol": 11.48, "RPBE": 10.05, "HSE06": 12.07}, {"member": "1 in the cell, or 0.9 per nm²: AlF(OH) from atom 84, with 2 bonds to O", "note": "Its own record lists doubts.", "r²SCAN": 8.55, "r²SCAN+rVV10": 8.81, "PBEsol": 8.15, "RPBE": 7.03, "HSE06": 8.61}, {"member": "2 in the cell, or 1.8 per nm²: AlF₂ from atom 84, with 2 bonds to O", "note": "Its own record lists doubts.", "r²SCAN": 8.37, "r²SCAN+rVV10": 8.6, "PBEsol": 7.9, "RPBE": 6.97, "HSE06": 8.46}, {"member": "6 in the cell, or 5.4 per nm²: AlF₂ from atom 85, with 3 bonds to F and O", "note": "Its own record lists doubts.", "r²SCAN": 9.59, "r²SCAN+rVV10": 9.81, "PBEsol": 9.16, "RPBE": 7.87, "HSE06": 9.67}, {"member": "8 in the cell, or 7.2 per nm²: AlF₂ from atom 84, with 3 bonds to F and O", "note": "Its own record lists doubts.", "r²SCAN": 9.59, "r²SCAN+rVV10": 9.83, "PBEsol": 9.2, "RPBE": 7.88, "HSE06": 9.43}], "agreement": {"margin": 0.1, "all methods": {"on_each_member's_sign": {"agree": 5, "disagree": 0}, "on_each_pair's_order": {"agree": 8, "disagree": 0, "too_close_to_tell": 2}}, "r²SCAN+rVV10 against r²SCAN": {"on_each_member's_sign": {"agree": 5, "disagree": 0}, "on_each_pair's_order": {"agree": 9, "disagree": 0, "too_close_to_tell": 1}, "mean_difference": 0.23, "mean_absolute_difference_as_percent_of_the_mean_size": 2.4, "mean_absolute_difference_in_changes_between_members_as_percent_of_their_mean_size": 1.7}, "PBEsol against r²SCAN": {"on_each_member's_sign": {"agree": 5, "disagree": 0}, "on_each_pair's_order": {"agree": 9, "disagree": 0, "too_close_to_tell": 1}, "mean_difference": -0.448, "mean_absolute_difference_as_percent_of_the_mean_size": 4.7, "mean_absolute_difference_in_changes_between_members_as_percent_of_their_mean_size": 4.7}, "RPBE against r²SCAN": {"on_each_member's_sign": {"agree": 5, "disagree": 0}, "on_each_pair's_order": {"agree": 8, "disagree": 0, "too_close_to_tell": 2}, "mean_difference": -1.67, "mean_absolute_difference_as_percent_of_the_mean_size": 17.3, "mean_absolute_difference_in_changes_between_members_as_percent_of_their_mean_size": 16.3}, "HSE06 against r²SCAN": {"on_each_member's_sign": {"agree": 5, "disagree": 0}, "on_each_pair's_order": {"agree": 9, "disagree": 0, "too_close_to_tell": 1}, "mean_difference": 0.022, "mean_absolute_difference_as_percent_of_the_mean_size": 0.9, "mean_absolute_difference_in_changes_between_members_as_percent_of_their_mean_size": 6.5}}}]}